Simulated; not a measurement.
{"formula": "K4UO2(PO4)2", "space_group": "P4_2/nmc", "property": "orbital make-up of the electronic states", "method": {"name": "r²SCAN, with Löwdin's projections of the states", "program": "our DFT code", "known_error": "In our tests on 61 crystals, our DFT code and VASP agreed within 0.05 eV on a centre and 1 point on a share nine times in ten, but another choice of orbitals often changes a share by 10 to 60% of itself, and typically moves a centre by 0.1 eV, or by 0.3 for an early metal's d and 0.7 for a metal's p."}, "notes": ["Our DFT code projects the states on free atoms' orbitals, made orthogonal by Löwdin's method, and our own script averages over energy, so counts and shares are approximate.", "A shell's centre is the mean energy of the middle 80% of its filled states, over all its element's atoms, and its marks are the means around their 10% and 90% points. Its count includes its share of the bonds, so a formally empty shell has one too.", "What a shell has below the lowest energy that is counted, as in the 2s bands of N, O and F, is left out, so its count can be short.", "Energies are from the valence-band top, and states are counted down to −12 eV, or −17 for K 3p. A shell may have gaps between its marks, so its centre is a mean and needn't be a level. Weight in a distant band can pull a mark far out, and the centre too.", "In reality the 5f states of U are much changed by spin–orbit coupling and by correlation, which are left out, so their figures are only a rough guide.", "The shares of the highest filled and the lowest empty state are means over any states that are degenerate with them. Those within 0.3 eV can differ, since a flatter band nearby can outweigh that state.", "The rest of the states lies in shells that aren't named, such as most elements' outer s, or in no orbital, as between the atoms. Most metals' empty p shells aren't projected on, so their neighbours' counts and shares take in part of that weight.", "The d shell of U is wide enough to take in part of the neighbours' states, so its weight in the filled states can be too high.", "The remaining notes are on the crystal's structure and ground state.", "Where empty 5f levels set the gap, that in r²SCAN can be far narrower than a hybrid functional's, and we haven't tested it against measurement.", "With spin–orbit coupling a gap in r²SCAN is usually too narrow, so it needn't be nearer the real one than the gap without."], "values": {"filled_shells": {"K 3p": {"electrons_per_atom": 6.0, "centre_eV": -11.52, "lower_mark_eV": -11.7, "upper_mark_eV": -11.3}, "U 6d": {"electrons_per_atom": 1.7, "centre_eV": -3.49, "lower_mark_eV": -6.2, "upper_mark_eV": -2.2}, "U 5f": {"electrons_per_atom": 2.5, "centre_eV": -1.84, "lower_mark_eV": -3.8, "upper_mark_eV": -0.5}, "P 3p": {"electrons_per_atom": 1.1, "centre_eV": -4.41, "lower_mark_eV": -5.4, "upper_mark_eV": -2.1}, "O 2p": {"electrons_per_atom": 4.9, "centre_eV": -2.25, "lower_mark_eV": -5.2, "upper_mark_eV": -0.3}}, "shares_within_0.3_eV_of_the_valence_band_top_percent": {"O 2p": 96, "U 5f": 1, "the rest": 2}, "shares_within_0.3_eV_of_the_conduction_band_bottom_percent": {"U 5f": 97, "O 2p": 2, "the rest": 1}, "shares_of_the_highest_filled_state_percent": {"O 2p": 98, "the rest": 2}, "shares_of_the_lowest_empty_state_percent": {"U 5f": 100}}, "structure": {"origin_choice": 2, "cell": {"a": 6.901, "c": 11.843}, "sites": [["K", "8g", 0.25, 0.0024, 0.5784], ["U", "2a", 0.75, 0.25, 0.75], ["P", "4d", 0.25, 0.25, 0.331], ["O", "4c", 0.75, 0.25, 0.5961], ["O", "8g", 0.25, 0.0664, 0.902], ["O", "8g", 0.25, 0.075, 0.2457]], "relaxed_in": "r²SCAN", "starting_structure": "a calculated one from the Materials Project"}, "ground_state": {"method": "r²SCAN", "program": "our DFT code", "energy_above_hull_meV_per_atom": 0, "magnetic_order": "none"}, "notes_on_the_results": {"notes": ["The highest energy at which K 3p holds most of the states is −11.17 eV, and the next band begins 3.60 eV above that."]}, "run_times": {"this_property": ["Our DFT code, r²SCAN single point with density of states (34 atoms, 48 k-points, 320-point k-mesh for the density of states): 43 s on 16 vCPUs (AMD EPYC)."]}}